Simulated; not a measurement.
{"formula": "AgBi2SnSe5", "space_group": "Cmc2_1", "property": "electric field gradients and quadrupole couplings", "method": {"name": "r²SCAN+rVV10", "program": "dft", "known_error": "In our tests on 74 crystals, 83 quadrupole couplings of various elements lay typically 10% from the measured ones, and within 25% four times in five, though small ones can be far off."}, "notes": ["The gradients are for atoms at rest. Vzz is the tensor's principal value of largest size. A coupling is the size of eQVzz/h, for the isotope's tabulated quadrupole moment Q (Stone, IAEA, INDC(NDS)-0833, 2021, and for Bi arXiv:2503.19488). A site's number counts its element's sites in the structure's order. The gradients are calculated with harder PAW data than usual, which can change the gradients at elements other than Bi by about a tenth.", "Spin–orbit coupling is left out, which can move the gradients at and beside Bi and Sn. In our tests it moved some heavy elements' by next to nothing, and Bi's in Bi₂Se₃ by over half.", "The remaining notes are on the crystal's structure and ground state.", "r²SCAN+rVV10 puts Cu's and Ag's filled d levels too high, so such a compound's gap is typically 0.6 to 1.1 eV too narrow, and can close."], "structure": {"cell": {"a": 4.003, "b": 17.381, "c": 13.986}, "sites": [["Ag", "4a", 0, 0.061, 0], ["Bi", "4a", 0, 0.3659, 0.1876], ["Bi", "4a", 0, 0.4243, 0.792], ["Sn", "4a", 0, 0.2635, 0.43], ["Se", "4a", 0, 0.0023, 0.665], ["Se", "4a", 0, 0.1094, 0.4337], ["Se", "4a", 0, 0.2168, 0.0573], ["Se", "4a", 0, 0.2362, 0.7651], ["Se", "4a", 0, 0.4305, 0.3746]], "relaxed_in": "r²SCAN+rVV10", "starting_structure": "a calculated one from the Alexandria database"}, "values": {"sites": {"Ag": {"Vzz_1e21_V_per_m2": -8.86, "asymmetry": 0.29}, "Bi1": {"Vzz_1e21_V_per_m2": -17.6, "asymmetry": 0.07, "Vzz_axis": "at 41° to its shortest bond (to Se)", "isotope": "209Bi", "quadrupole_coupling_size_MHz": 179, "highest_NQR_line_MHz": 29.9}, "Bi2": {"Vzz_1e21_V_per_m2": -19.9, "asymmetry": 0.2, "Vzz_axis": "at 22° to its shortest bond (to Se)", "isotope": "209Bi", "quadrupole_coupling_size_MHz": 204, "highest_NQR_line_MHz": 33.8}, "Sn": {"Vzz_1e21_V_per_m2": -0.35, "asymmetry": 0.37}, "Se1": {"Vzz_1e21_V_per_m2": 6.99, "asymmetry": 0.71}, "Se2": {"Vzz_1e21_V_per_m2": 7.46, "asymmetry": 0.42}, "Se3": {"Vzz_1e21_V_per_m2": -12.9, "asymmetry": 0.06}, "Se4": {"Vzz_1e21_V_per_m2": -15.4, "asymmetry": 0.1}, "Se5": {"Vzz_1e21_V_per_m2": -26.2, "asymmetry": 0.32}}}, "ground_state": {"method": "r²SCAN+rVV10", "program": "dft", "energy_above_hull_meV_per_atom": 90, "magnetic_order": "none"}, "notes_on_the_results": {"notes": ["By Löwdin's projections, Bi1's p orbital along the axis of Vzz holds 0.81 electrons, and the two across it 0.76 each on average; Bi2's p orbital along the axis of Vzz holds 0.82 electrons, and the two across it 0.76 each on average. These counts move charge from anions to cations, so they compare only between sites with like neighbours, and to about 0.03 electron. In our tests an imbalance of under 0.2 electron followed the gradient poorly.", "At Ag, Sn, Se1, Se2, Se3, Se4 and Se5, a coarser mesh of k-points may change the gradient by up to a quarter, or by 0.04 × 10²¹ V/m² where it is small."]}, "run_times": {"this_property": ["r²SCAN+rVV10 single point with electric field gradients, 2 runs (18 atoms, 800 eV cutoff): 3.6 min (180 k-points) and 6.6 min (432 k-points) on 16 vCPUs (Intel Xeon).", "r²SCAN+rVV10 single point (18 atoms, 180 k-points): 1.7 min on 16 vCPUs (Intel Xeon).", "Together these used 3.2 vCPU-hours."]}}